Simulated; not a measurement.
{"formula": "Mg2(SeO3)F2", "space_group": "Pnma", "property": "point defect", "of": {"defect": "F vacancy"}, "method": {"name": "HSE06 supercell at one k-point, with the atoms held where r²SCAN left them after a search in PBEsol, and corrected for its size", "program": "VASP 6.6.1, with our DFT code for the band gap and the permittivities, and pydefect 0.10.1 for the correction", "known_error": "Seven anion vacancies' levels were 0.5 eV from measured ones on average."}, "notes": ["Charges from +1 to −3 were calculated, in a supercell of 128 atoms whose images lie 12.4 Å apart. There, at one mean-value k-point, away from Γ, VASP relaxed eleven defect structures with PBEsol, and then, with r²SCAN, the best at each charge that the defect held. A relaxation stops, often at its first step in the second functional, once it is predicted to gain under 4 meV more in the first or 8 meV in the second, and that gain is counted. One that runs out of steps may have up to 50 meV left. The size correction (after Kumagai and Oba) uses a static permittivity of 5.6 to 7.3 by axis.", "A charge more negative than −1 would be unusual for this defect, and isn't counted.", "Only the nearest neighbours are listed, so longer bonds may be left out.", "The remaining notes are on the crystal's structure and ground state.", "The gap in r²SCAN is typically 20 to 30% too narrow, by our tests."], "caution": "Some of these results are doubtful; see the notes after them.", "values": {"host_band_gap_eV": 6.81, "stable_charges": [1, 0, -1], "further_charges_may_be_stable": true, "transition_levels": [{"charges": "+1/0", "above_valence_band_eV": 5.05, "below_conduction_band_eV": 1.76}, {"charges": "0/-1", "above_valence_band_eV": 5.33, "below_conduction_band_eV": 1.48}]}, "structure": {"cell": {"a": 7.156, "b": 10.107, "c": 5.193}, "sites": [["Mg", "8d", 0.0938, 0.0629, 0.2469], ["Se", "4c", 0.3193, 0.25, 0.8477], ["O", "4c", 0.163, 0.25, 0.1027], ["O", "8d", 0.0407, 0.621, 0.4273], ["F", "8d", 0.159, 0.5417, 0.9251]], "relaxed_in": "r²SCAN", "starting_structure": "a guess, made by putting other elements into another crystal's structure, and relaxing or resizing it with learned potentials"}, "ground_state": {"method": "r²SCAN", "program": "our DFT code", "energy_above_hull_meV_per_atom": 0, "magnetic_order": "none"}, "notes_on_the_results": {"notes": ["VASP then ran HSE06 on five of the defect's structures and on the perfect cell, with the atoms held. Those are the states that were stable in r²SCAN or might become so, and the hybrid hasn't tested any other charge. The valence-band top is the perfect cell's highest level, moved by r²SCAN's step from its k-point to the true top, and the gap of 6.8 eV is HSE06's by our DFT code.", "The study in r²SCAN has these doubts. At a charge of −3, but for the move of the conduction-band bottom to HSE06's, electrons are bound hardly more deeply than in the perfect crystal, if at all, and may lie on the host. So that charge isn't counted. With the Fermi level at the conduction-band bottom, O on F's site and a distant vacancy of O together cost 5.3 eV less, so there this vacancy may turn into such a pair. Whether a charge more negative than −1 is stable isn't known, since that turns on an energy that this method can't give. The hybrid ran only on its structures, so a level beside a charge of −3 isn't settled here either.", "As the Fermi level rises through the gap, the defect's charge seems to go from +1 to 0, then −1, then −3. (+1/0) lies 5.05 eV above the valence-band top and 1.76 eV below the conduction-band bottom. (0/−1) lies 5.33 eV above the valence-band top and 1.48 eV below the conduction-band bottom. (−1/−3) isn't settled, and came out 5.71 eV above the valence-band top and 1.10 eV below the conduction-band bottom. It takes more than one electron at once (negative U), and there the charge −2 lies 0.26 eV higher.", "Counting from the valence-band top, the study from r²SCAN's energies, in the same gap, has (+1/0) at 4.97 eV; (0/−1) at 5.17 eV; (−1/−3) at 5.58 eV. Not all of that study's levels are settled.", "At a charge of +1, its 3 nearest Mg (at first 2.02 Å away) move about 0.25 Å outwards. At a charge of 0, with one unpaired electron, its 3 nearest Mg (at first 2.02 Å away) move about 0.05 Å outwards. At a charge of −1, its 3 nearest Mg (at first 2.02 Å away) move about 0.3 Å outwards. At a charge of −3, one O atom nearby moves 1.1 Å, and then has 2 Mg at 1.98 to 2.02 Å and 2 Se at 2.20 to 2.31 Å, while 2 other O atoms move 0.8 to 1.0 Å.", "At a charge of −3 the defect has more electrons than its kind usually holds. The extra electrons may be trapped on the host's atoms beside it, and no run shows whether they would be lower if trapped far away.", "HSE06 often makes so wide a gap too narrow, by a few tenths of an eV or, in the widest, by over 2 eV, so levels may lie further from one edge or both than is given, and one just inside the true gap may be missed."]}, "run_times": {"this_property": ["Our DFT code, r²SCAN single point (32 atoms, 36 k-points): 8 s on 4 vCPUs (AMD EPYC).", "Our DFT code, HSE06 single point with band energies (32 atoms, 18 k-points, bands at 4 k-points): 2.4 min on 16 vCPUs (Intel Xeon).", "Our DFT code, r²SCAN single point with band energies (32 atoms, 64 k-points, bands at 4 k-points): 14 s on 16 vCPUs (Intel Xeon).", "Our DFT code, r²SCAN DFPT Γ-point phonons, permittivity and Born charges with their ground state (32 atoms, 36 k-points, further k-points of its own for the field's response): 78 s on 16 vCPUs (AMD EPYC).", "pydefect, finite-size charge corrections, 16 runs: 2 to 3 s each on 4 vCPUs (AMD EPYC), summing to 42 s.", "Its runs, timed or not, include those on the perfect crystal, and the semilocal search for the defect's structures."]}}